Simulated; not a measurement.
{"formula": "MgV2O5", "space_group": "Cmcm", "property": "a calculation that gave no result", "of": {"calculation": "a search for hops corrected by DFT", "settings": {"ion": "O", "by": "interstitial", "directions": 1}}, "method": {"name": "a search for hops corrected by DFT, for the crystal as relaxed in r²SCAN+U (U = 1 eV on V)", "program": "UPET 0.3.1, and the DFT code"}, "notes": ["The remaining notes are on the crystal's structure and ground state.", "r²SCAN+U can choose the wrong magnetic order, or give one to a crystal that really has none.", "A U can give moments to a compound with one d electron that really has none, as it does the metal SrVO₃, and VO₂, whose ions really pair."], "structure": {"cell": {"a": 3.673, "b": 9.99, "c": 11.019}, "sites": [["Mg", "4c", 0, 0.1114, 0.25], ["V", "8f", 0, 0.1998, 0.5971], ["O", "4c", 0, 0.6982, 0.25], ["O", "8f", 0, 0.0408, 0.6273], ["O", "8f", 0, 0.2363, 0.078]], "relaxed_in": "r²SCAN+U (U = 1 eV on V)", "starting_structure": "a calculated one from the Materials Project"}, "ground_state": {"method": "r²SCAN+U", "program": "dft", "energy_above_hull_meV_per_atom": 20, "magnetic_order": "antiferromagnetic"}, "notes_on_the_results": {"notes": ["No barrier is given for interstitial O, since DFT didn't settle the saddle in 10 steps from the learned potential's structure. The search ran in the learned potential PET-OMat, in a supercell of 96 atoms that repeats every 10.5 Å, with the crystal's lattice held. The interstitial is made by adding O²⁻, against a uniform background charge. As the potential relaxes it, without DFT, the interstitial can rest in several forms. Form A is a pair of O atoms 2.46 Å apart that share one O2 site. Form B, which is 0.29 eV higher, is spread out, with 3 O atoms off their sites in place of 2, whose sites span 2.70 Å. Energies are counted from the interstitial's lowest form, and the potential's values, with the same correction for the cell's size, are in brackets. Those values, all of the potential's other figures below and the lengths of the hops come from structures that the potential relaxed and DFT didn't. The interstitial's hop calculated in r²SCAN+U is one from form A to form A, in which 3 atoms move together, by 1.26, 1.22 and 1.21 Å, with its saddle at 0.18 eV (0.28). DFT's steps broke off before they had settled the saddle at 0.18 eV, so that energy is only the last step's, and is no result. The potential's own energies, on structures that it relaxed and DFT didn't, give 0.28 eV. Taken as they stand, DFT's give a path along a at 0.18 eV, which includes −0.07 eV for the cell's size, from structures that the potential relaxed and DFT didn't. That figure comes from a run that broke down, so it is no result. In the supercell the potential has 0.35 eV for the saddle that limits its own easiest path, and on the same structures, with no atom moved, a second potential, MACE-MPA-0, has 0.19 eV."]}, "run_times": {"this_calculation": ["The learned potential PET-OMat, relaxations and nudged elastic bands for an interstitial's hops, then single points of the smaller cell in MACE-MPA-0 (97 atoms, at least 18 paths, minima and saddles relaxed again with 289 atoms): 1.9 h on 16 vCPUs (AMD EPYC).", "The learned potential PET-OMat, finite-difference Hessian to precondition DFT's steps, 2 runs (97 atoms): 55 to 63 s each on 4 vCPUs (Intel Xeon).", "r²SCAN+U single point, 14 runs (97 atoms, 1 k-point, spin-polarised, charged cell): 23 to 60 s each on 16 vCPUs (AMD EPYC), summing to 7.2 min.", "Together these used 32 vCPU-hours."]}}